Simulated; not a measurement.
{"title": "On β-ZrF₄(100) with one added ZrF₄ unit, BCl₃ hands one Cl to one Zr atom, and leaves with one of the surface's halogen atoms", "sort": "barrier of a ligand exchange", "process": "A model of a step in thermal atomic layer etching. Materials and reagents are varied systematically, so this pair needn't be a known or workable etch.", "equation": "F* + BCl₃ → Cl* + BFCl₂", "notation": "A star marks what is bound to the surface. Each gas is the one written molecule, though some would condense or form dimers, as those of Al and Ga do strongly.", "surface": "β-ZrF₄(100) with one added ZrF₄ unit. The reacting atom is the added Zr. It starts with 6 F as neighbours, of which 2 F are terminal. Only paths that hand the ligand to that atom were searched. A deeper search found a form 0.06 eV lower in r²SCAN+rVV10, from which no path was sought.", "series": [{"series": "On fluorides and fluorinated surfaces, BCl₃ hands one Cl to a metal atom, and leaves with one of the surface's halogen atoms", "what_changes": "the surface", "here": "β-ZrF₄(100) with one added ZrF₄ unit"}, {"series": "On surfaces of ZrF₄, BCl₃ hands one Cl to a metal atom, and leaves with one of the surface's halogen atoms", "what_changes": "the face or the site", "here": "β-ZrF₄(100) with one added ZrF₄ unit"}, {"series": "On β-ZrF₄(100) with one added ZrF₄ unit, a reagent hands one Cl to one Zr atom, and leaves with one of the surface's halogen atoms", "what_changes": "the reagent", "here": "BCl₃"}, {"series": "On β-ZrF₄(100) with one added ZrF₄ unit, MCl₃ hands one Cl to one Zr atom, and leaves with one of the surface's halogen atoms", "what_changes": "the central atom M", "here": "B"}, {"series": "On β-ZrF₄(100) with one added ZrF₄ unit, a compound of B hands one Cl to one Zr atom, and leaves with one of the surface's halogen atoms", "what_changes": "the ligands that stay", "here": "BCl₃"}, {"series": "On β-ZrF₄(100) with one added ZrF₄ unit, BCl₃ hands one Cl after another to one Zr atom", "what_changes": "the number that the atom has already", "here": 0}, {"series": "On β-ZrF₄(100) with one added ZrF₄ unit, BL₃ hands one L to one Zr atom, and leaves with one of the surface's halogen atoms", "what_changes": "the ligand L", "here": "Cl"}], "method": {"slab": "The slab was cut from the crystal, at r²SCAN+rVV10's lattice, as a stoichiometric and nonpolar one whose ending the learned potential PET-MAD chose. Both its sides were relaxed in r²SCAN+rVV10 before its lowest atoms were held. One formula unit was then put on top, in the lowest place that the potential found, as a model of a rough surface. A search with that potential then led to a lower form of its top, which DFT confirmed and relaxed. For this record DFT relaxed all but the 54 held atoms of the slab's 165 (Zr₃₃F₁₃₂), in a periodic cell of 12.59 by 12.59 Å at 75° (1.54 nm²) that is 30 Å high.", "dft": "Plane-wave PAW DFT, with a cutoff of 570 eV (around which the plane waves fade out), the Γ point alone, Gaussian smearing of 0.02 eV and a dipole correction. Each gas is one molecule in a box, at the same cutoff. Structures were converged on r²SCAN+rVV10's own forces, to 0.03 eV/Å unless a doubt says otherwise, by our optimiser, in which a learned potential only chooses the next point. Each energy is then a single point with a search for lower electronic states, magnetic ones included. The values in HSE06-D3(BJ), rev-vdW-DF2, RPBE and ωB97M-V are such single points on r²SCAN+rVV10's structures, and not those methods' own minima or saddles. RPBE has no dispersion term, so can put a state that dispersion binds, as it does a large adsorbed molecule, far too high.", "search": "Paths were searched with the potential PET-MAD (PET-MAD-S 1.6, learned from r²SCAN without spin), with D3(BJ) added. From 42 choices of reacting atoms it relaxed 224 poses with the bonds half made, tried to climb from 36 of them to saddles, and drove the bonds from 20 other starts, and found 51 paths, repeats included. The choices were of these sorts: B goes to a terminal F of the same Zr atom; B goes to a terminal F that isn't bonded to that Zr atom; B goes to a bridging F of the same Zr atom; B goes to a bridging F that isn't bonded to that Zr atom. 5 of the lowest paths were then tried in the DFT run that gave the path that was first chosen. Each saddle has a negative curvature in DFT, and was followed down on both sides. A lower path, or another reaction altogether, may exist. Any barrier between the gas and the path's start wasn't searched for in DFT. Where a path's products lie above its saddle, it was ranked mostly by their energy in the potential. The potential also searched for deeper bound states, from about 30 starts in which the ligand had already passed. DFT relaxed the deeper bound state itself from a given start, which came from the matching slab of Hf.", "zero_point_terms": "They are harmonic, from the vibrations of 11 atoms at and around the reacting bonds, with all the others held.", "warnings": "The optimiser's points go through the program's interface for dynamics, which can warn of a trajectory's energy whenever the search jumps to an unrelated structure. A real change of electronic state at a given structure shows against its single point, and is then listed as a doubt."}, "known_errors": ["This sort missed our check against the temperatures at which chlorosilanes begin to exchange Cl for F on fluoride powders, which tests only an order. Over 14 cases, the path's highest point over the free reagent in r²SCAN+rVV10 put 16 of 22 like pairs (73%) in the measured order, where the mark was 75% and chance gives 50%. No other reagent or sort of surface was tested. Si(CH₃)₄, which doesn't react, lay above SiCl₄ on 5 of the 5 fluorides that have both values, where the mark was 5 of 6. No single step's measured barrier was found.", "A search with twice the effort and another seed led DFT to a highest saddle or a product over 0.1 eV lower in 8 of 28 repeated cases (by up to 1.19 eV), and to another sort of outcome in 3. On bare oxides alone, it found a lower one in 4 of 7. A finer k-mesh changed 14 cases' energies by 0.003 eV on average (0.4% of their mean size), and by at most 0.01.", "Molecules and crystals passed our check of the changes between like cases, against measured or tabulated enthalpies, which include the vibrations that these energies lack. r²SCAN+rVV10's mean errors, with their shares of the enthalpies' mean size, were 0.17 eV (5%) for 19 sublimations of halides, 0.10 eV (9%) for 13 gaseous dimers and adducts, 0.31 eV (33%) for 9 gas reactions that each exchange two to four F for Cl (half of it from InF₃ alone) and 0.33 eV (35%) for 4 reactions that form gaseous acetylacetonates. In the first two groups its values mostly lie above the enthalpies. On r²SCAN+rVV10's structures the four shares were 4, 8, 50 and 52% in HSE06-D3(BJ); 11, 10, 39 and 46% in rev-vdW-DF2; 43, 42, 41 and 53% in RPBE; 4, 5, 35 and 24% in ωB97M-V.", "Energies are electronic ones, extrapolated to no smearing, with no zero-point, thermal or entropy terms and no spin–orbit coupling. They hold for this slab and coverage, and the slab's size wasn't varied for this case."], "reacting_bonds": {"site_and_mechanism": "B goes to a terminal F of the same Zr atom", "bonds_to_form": ["Cl169–Zr161", "B166–F162"], "bonds_to_break": ["B166–Cl169"], "bonds_free_to_break_or_stay": ["F162–Zr161"]}, "outcome": "Two saddles were found on the path. This path's largest rise is from intermediate 1 to the products apart. Off this path, a larger rise is the leaving molecule's desorption (with any later settling of the surface), after the exchange, from the most strongly bound state that was found. ", "values": [{"quantity": "barrier", "definition": "The energy of saddle 2 less that of intermediate 1. It's the path's largest rise from a minimum to a later saddle. Each method takes its own largest such value, among the sound states that it calculated, so in RPBE it's from the path's start to saddle 1.", "eV": {"r²SCAN+rVV10": 0.3, "HSE06-D3(BJ)": 0.22, "rev-vdW-DF2": 0.19, "RPBE": 0.15, "ωB97M-V": 0.33}, "agreement": "The slab's 4 methods with dispersion span 0.14 eV, or 47% of r²SCAN+rVV10's value.", "zero_point_term_to_add_eV": {"r²SCAN+rVV10": -0.03}}, {"quantity": "saddle's energy from the gas", "definition": "The energy of saddle 1 less that of the reactants apart. It's negative where the saddle lies below the gas's level.", "eV": {"r²SCAN+rVV10": -0.36, "HSE06-D3(BJ)": -0.34, "rev-vdW-DF2": -0.18, "RPBE": 0.52, "ωB97M-V": -0.34}, "agreement": "The slab's 4 methods with dispersion agree on the sign, and span 0.18 eV, or 50% of r²SCAN+rVV10's value. RPBE, without dispersion, has the opposite sign to r²SCAN+rVV10.", "zero_point_term_to_add_eV": {"r²SCAN+rVV10": 0.02}}, {"quantity": "reverse barrier", "definition": "The energy of saddle 1 less that of intermediate 1. It's the largest such rise on the way back from the path's end. Each method takes its own largest such value, among the sound states that it calculated, so in RPBE it's from the path's end to saddle 1.", "eV": {"r²SCAN+rVV10": 0.56, "HSE06-D3(BJ)": 0.48, "rev-vdW-DF2": 0.39, "RPBE": 0.34, "ωB97M-V": 0.56}, "agreement": "The slab's 4 methods with dispersion span 0.17 eV, or 30% of r²SCAN+rVV10's value.", "zero_point_term_to_add_eV": {"r²SCAN+rVV10": -0.05}}, {"quantity": "largest rise", "definition": "Each method's own largest rise from one state to a later one, between the reactants and the products, among the path's states that it calculated. In r²SCAN+rVV10 it's from intermediate 1 to the products apart.", "eV": {"r²SCAN+rVV10": 0.59, "HSE06-D3(BJ)": 0.49, "rev-vdW-DF2": 0.31, "RPBE": 0.7, "ωB97M-V": 0.58}, "agreement": "The slab's 4 methods with dispersion span 0.28 eV, or 47% of r²SCAN+rVV10's value.", "zero_point_term_to_add_eV": {"r²SCAN+rVV10": -0.05}}, {"quantity": "adsorption energy", "definition": "The energy of intermediate 1 less that of the reactants apart. It's negative where the gas binds. That state is a chemically bound adduct, with B166–F162 formed. Only places near the reacting sites were searched.", "eV": {"r²SCAN+rVV10": -0.92, "HSE06-D3(BJ)": -0.82, "rev-vdW-DF2": -0.57, "RPBE": 0.7, "ωB97M-V": -0.9}, "agreement": "The slab's 4 methods with dispersion agree on the sign, and span 0.35 eV, or 38% of r²SCAN+rVV10's value. RPBE, without dispersion, has the opposite sign to r²SCAN+rVV10.", "zero_point_term_to_add_eV": {"r²SCAN+rVV10": 0.07}}, {"quantity": "reaction energy", "definition": "The energy of the products apart less that of the reactants apart. It's negative where the step releases energy. The surface after was relaxed from this path's end, and may not be in its lowest form.", "eV": {"r²SCAN+rVV10": -0.33, "HSE06-D3(BJ)": -0.34, "rev-vdW-DF2": -0.26, "RPBE": -0.17, "ωB97M-V": -0.32}, "agreement": "The slab's 4 methods with dispersion agree on the sign, and span 0.08 eV, or 24% of r²SCAN+rVV10's value. RPBE, without dispersion, has the same sign as r²SCAN+rVV10.", "zero_point_term_to_add_eV": {"r²SCAN+rVV10": 0.02}}, {"quantity": "reaction energy before anything leaves", "definition": "The energy of the path's end less that of the reactants apart.", "eV": {"r²SCAN+rVV10": -0.74, "HSE06-D3(BJ)": -0.71, "rev-vdW-DF2": -0.49, "RPBE": 0.19, "ωB97M-V": -0.7}, "agreement": "The slab's 4 methods with dispersion agree on the sign, and span 0.25 eV, or 34% of r²SCAN+rVV10's value. RPBE, without dispersion, has the opposite sign to r²SCAN+rVV10.", "zero_point_term_to_add_eV": {"r²SCAN+rVV10": 0.05}}, {"quantity": "desorption energy of what leaves", "definition": "The energy of the products apart less that of the path's end. It includes the surface's relaxation afterwards, and no barrier to it was searched for.", "eV": {"r²SCAN+rVV10": 0.41, "HSE06-D3(BJ)": 0.37, "rev-vdW-DF2": 0.24, "RPBE": -0.35, "ωB97M-V": 0.38}, "agreement": "The slab's 4 methods with dispersion agree on the sign, and span 0.17 eV, or 41% of r²SCAN+rVV10's value. RPBE, without dispersion, has the opposite sign to r²SCAN+rVV10.", "zero_point_term_to_add_eV": {"r²SCAN+rVV10": -0.03}}, {"quantity": "reaction energy once the surface has settled", "definition": "The same equation's energy, with the surface after in the lowest form that was found for the ligand on that atom. It was relaxed by DFT, at a cutoff of 570 eV throughout, and no path to it was calculated. This record's doubts don't cover that form. It counts from the lower form of the starting surface, and not from the path's own. Any moves count from a rebuilt surface, 0.06 eV below the prepared one in r²SCAN+rVV10, in which the Zr atom has 6 F as neighbours. r²SCAN+rVV10 chose those forms, and in rev-vdW-DF2, RPBE and HSE06-D3(BJ) the path's own starting surface is lower, and in rev-vdW-DF2, RPBE and HSE06-D3(BJ) the path's own product is lower.", "eV": {"r²SCAN+rVV10": -0.35, "rev-vdW-DF2": -0.28, "RPBE": -0.21, "HSE06-D3(BJ)": -0.36, "ωB97M-V": -0.33}, "agreement": "The slab's 4 methods with dispersion agree on the sign, and span 0.08 eV, or 23% of r²SCAN+rVV10's value. RPBE, without dispersion, has the same sign as r²SCAN+rVV10."}, {"quantity": "energy of the deepest bound state that was found", "definition": "From the reactants apart. DFT relaxed it from a given start. The way into it wasn't calculated. In it the exchange is done, and the molecule that is to leave is still adsorbed. It has the bonds Zr21–Cl167 2.78, Zr161–Cl168 2.32, Zr161–Cl169 2.69, F162–B166 1.43, F164–B166 1.32, B166–Cl167 1.89 and B166–Cl169 1.92 Å.", "eV": {"r²SCAN+rVV10": -1.22, "HSE06-D3(BJ)": -1.08, "rev-vdW-DF2": -0.84, "RPBE": 0.26, "ωB97M-V": -1.16}, "agreement": "The slab's 4 methods with dispersion agree on the sign, and span 0.38 eV, or 31% of r²SCAN+rVV10's value. RPBE, without dispersion, has the opposite sign to r²SCAN+rVV10."}, {"quantity": "rise from that state", "definition": "The energy of the leaving gas and the surface after the step, less that state's. It is the leaving molecule's desorption (with any later settling of the surface), after the exchange, from the most strongly bound state that was found. It matters only if the molecule reaches that state. The other values count from the path's own states.", "eV": {"r²SCAN+rVV10": 0.89, "HSE06-D3(BJ)": 0.74, "rev-vdW-DF2": 0.58, "RPBE": -0.42, "ωB97M-V": 0.84}, "agreement": "The slab's 4 methods with dispersion span 0.31 eV, or 35% of r²SCAN+rVV10's value. RPBE, without dispersion, has the opposite sign to r²SCAN+rVV10."}], "rate_constants": {"about": "log₁₀ of rates in s⁻¹ over one saddle at one site, by harmonic transition-state theory. Each takes its method's energies, and r²SCAN+rVV10's quantum vibrations of the atoms that the zero-point terms cover, with those under 50 cm⁻¹ raised to that. The spread is that of the methods with dispersion. It isn't the whole error, since tunnelling, other paths, anharmonic motion and the other atoms' entropy are left out. None is given where a barrier is too low for the theory, or from a molecule that the method binds by under 3kT. They haven't been checked against measurements, and aren't rates of growth or etching.", "tables": [{"of": "From the gas over saddle 1. It's for a free site and an ideal gas at 1 Torr, and holds while adsorbed molecules mostly desorb again. None is given where they would mostly fill the site.", "rates": [{"celsius": 150, "log10_per_second": {"r²SCAN+rVV10": 4.1, "HSE06-D3(BJ)": 4.0, "rev-vdW-DF2": 2.0, "RPBE": -6.4, "ωB97M-V": 3.9}, "spread_in_decades": 2.1}, {"celsius": 250, "log10_per_second": {"r²SCAN+rVV10": 3.5, "HSE06-D3(BJ)": 3.3, "rev-vdW-DF2": 1.8, "RPBE": -5.0, "ωB97M-V": 3.3}, "spread_in_decades": 1.7}, {"celsius": 350, "log10_per_second": {"r²SCAN+rVV10": 3.0, "HSE06-D3(BJ)": 3.0, "rev-vdW-DF2": 1.6, "RPBE": -4.1, "ωB97M-V": 2.9}, "spread_in_decades": 1.4}]}, {"of": "From intermediate 1 over saddle 2. The molecule can desorb instead, so this doesn't rank gases by how readily they react. Another stretch of the step rises by more than this barrier, so the whole step can be slower.", "rates": [{"celsius": 150, "log10_per_second": {"r²SCAN+rVV10": 10.2, "HSE06-D3(BJ)": 11.2, "rev-vdW-DF2": 11.6, "RPBE": null, "ωB97M-V": 9.9}, "spread_in_decades": 1.7}, {"celsius": 250, "log10_per_second": {"r²SCAN+rVV10": 10.9, "HSE06-D3(BJ)": 11.7, "rev-vdW-DF2": 12.0, "RPBE": null, "ωB97M-V": 10.7}, "spread_in_decades": 1.3}, {"celsius": 350, "log10_per_second": {"r²SCAN+rVV10": 11.4, "HSE06-D3(BJ)": 12.0, "rev-vdW-DF2": null, "RPBE": null, "ωB97M-V": 11.2}}]}, {"of": "Backwards from intermediate 1 over saddle 1. The molecule can desorb instead, so this doesn't rank gases by how readily they react.", "rates": [{"celsius": 150, "log10_per_second": {"r²SCAN+rVV10": 7.5, "HSE06-D3(BJ)": 8.4, "rev-vdW-DF2": 9.6, "RPBE": null, "ωB97M-V": 7.4}, "spread_in_decades": 2.2}, {"celsius": 250, "log10_per_second": {"r²SCAN+rVV10": 8.7, "HSE06-D3(BJ)": 9.5, "rev-vdW-DF2": 10.4, "RPBE": null, "ωB97M-V": 8.7}, "spread_in_decades": 1.7}, {"celsius": 350, "log10_per_second": {"r²SCAN+rVV10": 9.6, "HSE06-D3(BJ)": 10.2, "rev-vdW-DF2": 11.0, "RPBE": null, "ωB97M-V": 9.6}, "spread_in_decades": 1.4}]}]}, "states": {"about": "All of these are r²SCAN+rVV10's, unless a key names another method. An atom's number is its place in the cell, and a bonded neighbour is any atom within about 1.3 times the sum of the covalent radii, which at a saddle can be a mere contact. Energies count from the surface before the step, with any arriving gas far away. An imaginary wavenumber is from DFT's curvature along a direction that the optimiser's model gave, so its size is a lower limit. Stiff vibrations are the harmonic ones above 1300 cm⁻¹, of the atoms around the reacting bonds alone. A slab's gap and edges are those of the whole thin slab at its k-points, surface states and underside included, so they aren't the material's own. Where a molecule has no bound empty level, its LUMO is a state of its box. The dipole is the whole cell's, and is positive where its positive end is on top.", "in_order": [{"state": "the surface before the step", "is": "a minimum", "lengths_Å": {"F162–Zr161": 1.89}, "bonded_neighbours_Å": {"Zr161": "F164 1.88, F162 1.89, F165 2.09, F146 2.10, F163 2.16, F141 2.16", "F162": "Zr161 1.89"}, "bader_charges_e": {"Zr161": 2.86, "F162": -0.67}, "gap_eV": {"r²SCAN+rVV10": 5.22, "HSE06-D3(BJ)": 6.74}, "band_edges_from_the_vacuum_eV": {"r²SCAN+rVV10": {"highest_filled": -10.55, "lowest_empty": -5.33}, "HSE06-D3(BJ)": {"highest_filled": -11.74, "lowest_empty": -4.99}}, "dipole_e_Å": -0.05}, {"state": "the arriving gas", "is": "a molecule of BCl₃", "lengths_Å": {"B166–Cl169": 1.74}, "bonded_neighbours_Å": {"B166": "Cl167 1.74, Cl168 1.74, Cl169 1.74", "Cl169": "B166 1.74"}, "bader_charges_e": {"B166": 2.12, "Cl169": -0.71}, "homo_lumo_gap_eV": {"r²SCAN+rVV10": 5.6, "HSE06-D3(BJ)": 6.52}}, {"state": "the path's start", "is": "a minimum", "energy_eV": -0.44, "lengths_Å": {"Cl169–Zr161": 3.02, "B166–F162": 2.84, "B166–Cl169": 1.78, "F162–Zr161": 1.9}, "bonded_neighbours_Å": {"Zr161": "F164 1.88, F162 1.90, F146 2.06, F141 2.13, F165 2.14, F163 2.23, Cl169 3.02", "F162": "Zr161 1.90", "B166": "Cl167 1.72, Cl168 1.74, Cl169 1.78", "Cl169": "B166 1.78, Zr161 3.02"}, "bader_charges_e": {"Zr161": 2.84, "F162": -0.68, "B166": 2.13, "Cl169": -0.68, "sum over the atoms from the gas": 0.07}, "gap_eV": {"r²SCAN+rVV10": 3.52, "HSE06-D3(BJ)": 4.56}, "dipole_e_Å": 0.22}, {"state": "saddle 1", "is": "a saddle", "energy_eV": -0.36, "lengths_Å": {"Cl169–Zr161": 2.79, "B166–F162": 2.06, "B166–Cl169": 1.83, "F162–Zr161": 1.97}, "angles_deg": {"B166–Cl169–Zr161": 88, "F162–Zr161–Cl169": 70, "Cl169–B166–F162": 92, "Zr161–F162–B166": 109}, "imaginary_wavenumber_per_cm": 198, "bonded_neighbours_Å": {"Zr161": "F164 1.87, F162 1.97, F146 2.04, F141 2.12, F165 2.14, F163 2.21, Cl169 2.79", "F162": "Zr161 1.97", "B166": "Cl167 1.73, Cl168 1.75, Cl169 1.83", "Cl169": "B166 1.83, Zr161 2.79"}, "bader_charges_e": {"Zr161": 2.84, "F162": -0.71, "B166": 2.13, "Cl169": -0.67}, "gap_eV": {"r²SCAN+rVV10": 3.28, "HSE06-D3(BJ)": 4.31}, "dipole_e_Å": 0.09}, {"state": "intermediate 1", "is": "a minimum", "energy_eV": -0.92, "lengths_Å": {"Cl169–Zr161": 2.66, "B166–F162": 1.43, "B166–Cl169": 1.9, "F162–Zr161": 2.27}, "bonded_neighbours_Å": {"Zr161": "F164 1.88, F146 2.02, F165 2.05, F163 2.07, F141 2.10, F162 2.27, Cl169 2.66", "F162": "B166 1.43, Zr161 2.27", "B166": "F162 1.43, Cl167 1.76, Cl169 1.90, Cl168 1.91", "Cl169": "B166 1.90, Zr161 2.66"}, "bader_charges_e": {"Zr161": 2.83, "F162": -0.83, "B166": 2.19, "Cl169": -0.64}, "gap_eV": {"r²SCAN+rVV10": 3.59, "HSE06-D3(BJ)": 4.63}, "dipole_e_Å": 0.22, "other_bonds_since_the_reactants": "Zr23–Cl168 formed"}, {"state": "saddle 2", "is": "a saddle", "energy_eV": -0.62, "lengths_Å": {"Cl169–Zr161": 2.46, "B166–F162": 1.4, "B166–Cl169": 2.4, "F162–Zr161": 2.3}, "angles_deg": {"B166–Cl169–Zr161": 82, "F162–Zr161–Cl169": 72, "Cl169–B166–F162": 90, "Zr161–F162–B166": 116}, "imaginary_wavenumber_per_cm": 130, "bonded_neighbours_Å": {"Zr161": "F164 1.87, F146 2.04, F141 2.10, F165 2.14, F163 2.19, F162 2.30, Cl169 2.46", "F162": "B166 1.40, Zr161 2.30", "B166": "F162 1.40, Cl167 1.74, Cl168 1.76", "Cl169": "Zr161 2.46"}, "bader_charges_e": {"Zr161": 2.81, "F162": -0.85, "B166": 2.2, "Cl169": -0.58}, "gap_eV": {"r²SCAN+rVV10": 3.24, "HSE06-D3(BJ)": 4.26}, "dipole_e_Å": 0.02}, {"state": "the path's end", "is": "a minimum", "energy_eV": -0.74, "lengths_Å": {"Cl169–Zr161": 2.36, "B166–F162": 1.35, "B166–Cl169": 3.47, "F162–Zr161": 2.49}, "bonded_neighbours_Å": {"Zr161": "F164 1.88, F146 2.07, F141 2.11, F165 2.16, F163 2.21, F162 2.49, Cl169 2.36", "F162": "B166 1.35, Zr161 2.49", "B166": "F162 1.35, Cl167 1.72, Cl168 1.73", "Cl169": "Zr161 2.36"}, "bader_charges_e": {"Zr161": 2.77, "F162": -0.85, "B166": 2.27, "Cl169": -0.59}, "gap_eV": {"r²SCAN+rVV10": 3.4, "HSE06-D3(BJ)": 4.42}, "dipole_e_Å": 0.17}, {"state": "the surface after the step", "is": "a minimum", "lengths_Å": {"Cl169–Zr161": 2.33}, "bonded_neighbours_Å": {"Zr161": "F164 1.89, F165 2.08, F146 2.09, F141 2.16, F163 2.16, Cl169 2.33", "Cl169": "Zr161 2.33"}, "bader_charges_e": {"Zr161": 2.77, "Cl169": -0.58}, "gap_eV": {"r²SCAN+rVV10": 3.53, "HSE06-D3(BJ)": 4.56}, "band_edges_from_the_vacuum_eV": {"r²SCAN+rVV10": {"highest_filled": -8.86, "lowest_empty": -5.32}, "HSE06-D3(BJ)": {"highest_filled": -9.54, "lowest_empty": -4.98}}, "dipole_e_Å": -0.04}, {"state": "the leaving gas", "is": "a molecule of BCl₂F", "lengths_Å": {"B166–F162": 1.31}, "stiff_vibrations_per_cm": [1323], "bonded_neighbours_Å": {"F162": "B166 1.31", "B166": "F162 1.31, Cl167 1.74, Cl168 1.74"}, "bader_charges_e": {"F162": -0.84, "B166": 2.27}, "homo_lumo_gap_eV": {"r²SCAN+rVV10": 6.59, "HSE06-D3(BJ)": 7.53}}]}, "structures": {"about": "Positions in Å of the reacting groups and the atoms that hold them, with the vacuum along +z. The minima and saddles are r²SCAN+rVV10's. The slab is periodic in its plane, so two bonded atoms may be printed a cell apart.", "the path's start": "F141 8.02 9.55 18.66; F146 10.77 7.71 18.50; Zr161 9.58 8.71 19.85; F162 9.18 10.14 21.04; F163 10.59 10.37 18.74; F164 9.90 7.51 21.26; F165 8.27 7.13 19.26; B166 11.80 11.00 21.75; Cl167 11.41 11.05 23.43; Cl168 11.83 12.45 20.79; Cl169 12.27 9.46 21.01", "saddle 1": "F141 7.97 9.66 18.87; F146 10.89 7.70 18.67; Zr161 9.61 8.77 19.86; F162 9.42 10.34 21.02; F163 10.59 10.36 18.67; F164 9.49 7.65 21.36; F165 8.40 7.21 19.03; B166 11.28 10.88 21.74; Cl167 10.93 10.86 23.44; Cl168 11.52 12.37 20.87; Cl169 12.06 9.38 21.04", "saddle 2": "F141 7.99 9.70 18.85; F146 10.88 7.66 18.71; Zr161 9.60 8.78 19.83; F162 9.24 10.80 20.88; F163 10.55 10.37 18.67; F164 8.73 8.15 21.37; F165 8.47 7.19 18.97; B166 10.31 11.32 21.61; Cl167 10.12 11.36 23.33; Cl168 11.25 12.55 20.76; Cl169 11.56 9.30 21.23", "the path's end": "F141 8.07 9.66 18.62; F146 10.74 7.68 18.55; Zr161 9.57 8.80 19.83; F162 9.01 11.07 20.68; F163 10.61 10.41 18.75; F164 8.37 8.53 21.26; F165 8.42 7.08 19.17; B166 9.64 12.03 21.38; Cl167 9.28 12.18 23.06; Cl168 10.75 13.06 20.53; Cl169 11.37 9.03 21.33", "the deeper bound state": "Zr21 6.00 9.68 17.89; F141 7.98 9.51 18.62; F146 10.58 7.77 18.36; Zr161 9.54 8.73 19.76; F162 8.84 10.67 20.74; F163 10.59 10.36 18.86; F164 7.55 11.07 22.60; F165 8.47 6.99 19.36; B166 7.60 10.47 21.43; Cl167 6.15 10.99 20.34; Cl168 11.03 8.34 21.50; Cl169 7.56 8.55 21.58"}, "run_times": ["search for a molecule's low forms with the learned potential OrbMol-v2, 2 runs (4 atoms): 10 to 11 s each on 8 vCPUs (AMD EPYC).", "search for the step's paths with the learned potential PET-MAD and D3(BJ) (169 atoms): 7,765 s on 16 vCPUs (AMD EPYC).", "r²SCAN+rVV10 relaxation, with the learned potential PET-MAD choosing the steps, 23 runs (165 to 169 atoms): 88 to 457 s each on 16 vCPUs (AMD EPYC, AMD EPYC 9755, Intel Xeon, Intel Xeon 6975P-C).", "r²SCAN+rVV10 single point, with a search for lower electronic states, 33 runs (165 to 169 atoms): 134 to 585 s each on 16 vCPUs (AMD EPYC, AMD EPYC 9755, Intel Xeon).", "r²SCAN+rVV10 relaxation of a molecule in the DFT code, with the learned potential PET-MAD choosing the steps, 3 runs (4 atoms): 17 to 26 s each on 8 vCPUs (AMD EPYC).", "r²SCAN+rVV10 single point of a molecule in the DFT code, with a search for lower electronic states, 5 runs (4 atoms): 17 to 38 s each on 8 vCPUs (AMD EPYC).", "r²SCAN+rVV10 search for saddles and their ends in the DFT code, with the learned potential PET-MAD choosing the steps, 2 runs (169 atoms): 1,031 to 1,856 s each on 16 vCPUs (AMD EPYC).", "rev-vdW-DF2 single point of a molecule in the DFT code, with a search for lower electronic states, 4 runs (4 atoms): 12 to 36 s each on 8 vCPUs (AMD EPYC).", "RPBE single point of a molecule in the DFT code, with a search for lower electronic states, 4 runs (4 atoms): 7 to 18 s each on 8 vCPUs (AMD EPYC).", "HSE06-D3(BJ) single point of a molecule in the DFT code, with a search for lower electronic states, 4 runs (4 atoms): 13 to 36 s each on 8 vCPUs (AMD EPYC).", "ωB97M-V single point of a molecule in the DFT code, with a search for lower electronic states, 4 runs (4 atoms): 33 to 93 s each on 8 vCPUs (AMD EPYC).", "rev-vdW-DF2 single point, with a search for lower electronic states, 5 runs (165 to 169 atoms): 61 to 187 s each on 16 vCPUs (AMD EPYC, AMD EPYC 9755, Intel Xeon).", "RPBE single point, with a search for lower electronic states, 5 runs (165 to 169 atoms): 44 to 146 s each on 16 vCPUs (AMD EPYC, AMD EPYC 9755, Intel Xeon).", "HSE06-D3(BJ) single point, with a search for lower electronic states (165 atoms): 18 s on one H200.", "ωB97M-V single point, with a search for lower electronic states (165 atoms): 57 s on one H200.", "rev-vdW-DF2 single points on 6 structures in the DFT code, with a search for lower electronic states, 2 runs (169 atoms): 426 to 604 s each on 16 vCPUs (AMD EPYC, Intel Xeon 6975P-C).", "RPBE single points on 6 structures in the DFT code, with a search for lower electronic states, 2 runs (169 atoms): 425 to 762 s each on 16 vCPUs (Intel Xeon).", "HSE06-D3(BJ) single points on 6 structures in the DFT code, with a search for lower electronic states (169 atoms): 4,557 s on 16 vCPUs (AMD EPYC).", "ωB97M-V single points on 6 structures in the DFT code, with a search for lower electronic states (169 atoms): 15,671 s on 16 vCPUs (AMD EPYC).", "r²SCAN+rVV10 force constants by finite differences in the DFT code, 13 runs (165 to 169 atoms): 502 to 2,109 s each on 16 vCPUs (AMD EPYC, Intel Xeon).", "r²SCAN+rVV10 force constants by finite differences in the DFT code, 2 runs (4 atoms): 57 to 66 s each on 8 vCPUs (AMD EPYC).", "search for bound states with the learned potential PET-MAD and D3(BJ), 2 runs (169 atoms): 387 to 554 s each on 16 vCPUs (AMD EPYC 9755, Intel Xeon).", "HSE06-D3(BJ) single point, with a search for lower electronic states, 4 runs (165 to 169 atoms): 23 to 25 s each on one H100.", "ωB97M-V single point, with a search for lower electronic states, 4 runs (165 to 169 atoms): 70 to 86 s each on one H100.", "r²SCAN+rVV10 search for a saddle and its ends in the DFT code, with the learned potential PET-MAD choosing the steps, 2 runs (169 atoms): 1,003 to 1,098 s each on 16 vCPUs (AMD EPYC 9755).", "HSE06-D3(BJ) single points on 6 structures in the DFT code, with a search for lower electronic states (169 atoms): 160 s on one H100.", "ωB97M-V single points on 6 structures in the DFT code, with a search for lower electronic states (169 atoms): 409 s on one H100.", "search for low forms with the learned potential PET-MAD and D3(BJ), 3 runs (160 to 165 atoms): 2,609 to 4,687 s each on 16 vCPUs (AMD EPYC, Intel Xeon).", "search for low forms with the learned potential PET-MAD and D3(BJ) (165 atoms): 3,458 s on 32 vCPUs (AMD EPYC).", "r²SCAN+rVV10 relaxation of a molecule in the DFT code, with the learned potential OrbMol-v2 choosing the steps, 2 runs (4 atoms): 14 to 22 s each on 16 vCPUs (AMD EPYC)."]}